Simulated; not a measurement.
{"material": "amorphous SiO₂/largely crystalline HfO₂ with an oxide layer of 75% Sn and 25% Tm", "family": "dipole layers between amorphous silica and largely crystalline hafnia", "design": {"dopant": "Sn", "codopant": "Tm", "share": 25}, "added_cations_1e14_per_cm2": {"Sn": 5.44, "Tm": 1.81}, "method": "Learned potentials made this structure. NEP89 quenched the two films, and PET-MAD relaxed them, and then, with every mass set to 25 u, melted the middle of the stack at 5000 K, held it at 3200 K for 4.5 ps, cooled it to 1400 K in 9 ps and then to 100 K, and relaxed it. r²SCAN in our DFT code at 500 eV (PAW, Γ point, dipole correction) then relaxed it for up to 12 steps, towards 0.12 eV/Å. Atoms tagged 0 stayed where the potentials put them, and those tagged 2 moved as one body. The undoped stacks' and crystalline oxides' values were calculated beforehand in our DFT code, with the same PAW files. A threshold shift is the vacuum step of a blank, which is the same stack with a layer of HfO₂, less this stack's. The learned potential is poor for open 4f shells, so it melted Lu in place of Tm, and only the DFT relaxation tells the two apart. There Tm is trivalent, with its 4f electrons held in the core, so their levels are left out of the gap.", "check_against_measurements": "This method missed its check: for six elements, differences between mean shifts were 0.32 V off, where 0.25 was allowed and predicting no change gives 0.44. That supports a large change's direction, and not its size. The other quantities are unchecked. No measured shift was compared for Sn. No measured shift was compared for Tm.", "limits": "There is no silicon channel, gate metal or fixed charge, and the layer was put at the interface by hand. The potentials have no explicit long-range electrostatics. PET-MAD's energies favour large dipoles more than r²SCAN's do, so it probably exaggerates differences between layers. The slab's free faces can set its gap. The melt's height is fixed by an assumed volume for each oxide, which the added thickness mostly repeats.", "note": "This is one small glass. Its step scatters from glass to glass by 0.6 to 1.2 V, depending on the layer, so only the mean of many is a prediction. A state's shares are as our DFT code divides it among the atoms, and another division would give other shares.", "caution": "Some of these results are doubtful; see the notes after them.", "zero_of_the_shifts": "The blank only adds HfO₂ to HfO₂, which should shift nothing, yet its vacuum step lies 0.26 ± 0.05 V from that of the stack with no layer, for an unknown cause. So the zero of these shifts is unsure by about that much, and those from the blank were mostly more negative than the measured ones. This layer's mean shift is negative from the blank and positive from the stack with no layer, so the calculation doesn't show which way it moves a threshold.", "threshold_shift_of_all_cells_V": {"mean": -0.07, "standard_error": 0.075, "cells": 117, "mean_from_the_stack_with_no_layer": 0.19}, "r2SCAN": {"vacuum_step_hafnia_less_silica_eV": -0.567, "slab_gap_eV": 3.335, "highest_filled_state_shares": {"Si": 0.01, "O": 0.95, "Hf": 0.02, "Sn": 0.01, "Tm": 0.0}, "lowest_empty_state_shares": {"Si": 0.04, "O": 0.59, "Hf": 0.07, "Sn": 0.3, "Tm": 0.01}, "threshold_shift_V": -0.961, "largest_force_left_eV_per_angstrom": 0.106, "dopants": {"Sn": {"effective_coordination_number": 5.13, "oxygen_bond_angstrom": 2.032, "share_of_its_oxygens_on_Si": 0.46, "share_of_its_oxygens_on_Hf": 0.5}, "Tm": {"effective_coordination_number": 5.91, "oxygen_bond_angstrom": 2.238, "share_of_its_oxygens_on_Si": 0.38, "share_of_its_oxygens_on_Hf": 0.69}}, "Si_O_Si_bridges": 40, "oxygens_on_one_Si": 16, "O_O_bonds": 0}, "structure_from_the_learned_potentials": {"cell_angstrom": [10.5, 10.5, 29.0], "elements": "Si O O O O O O O O O Si O Si O O Si Si Si O O O O Si O O O O O Si O O Si O O O Si Si O O O O O O O O Si O Si O O Si Si Si O Si Si Si Si O O Si O O Si O O O Si O O Si O O O Hf Hf Hf O O Hf Hf O O O O Hf O O O Hf O O Hf O O O Hf O O Hf Hf Hf O Hf O O O O Hf O Hf O O O Hf Hf O O O O Hf O Hf O Hf O O O O Hf O O O O O O O Hf O O O O Hf Hf O O Sn Sn O O O O Sn Sn O Sn O O O O Tm O Tm O O Sn O", "tags": "10111111100010110000100100100100111111000100100010111111100011001100011121121111111122221112121212122121122122222111212221212212122211211121122211111111111111111111111", "positions_angstrom": [[7.957, 2.87, 10.651], [1.604, 3.578, 8.517], [8.71, 1.861, 9.567], [1.386, 2.997, 11.245], [8.54, 4.371, 10.702], [8.295, 9.856, 9.923], [8.329, 1.205, 14.562], [6.341, 2.953, 10.347], [5.446, 8.976, 10.292], [5.848, 6.997, 8.88], [1.526, 3.075, 6.984], [8.261, 9.441, 5.253], [9.053, 1.46, 13.147], [1.726, 1.472, 6.919], [1.91, 5.392, 10.41], [1.215, 6.678, 11.117], [8.939, 3.014, 5.899], [4.393, 4.19, 6.926], [9.164, 0.213, 7.376], [5.529, 4.785, 5.868], [4.596, 0.964, 10.469], [5.599, 0.946, 6.082], [9.341, 0.075, 5.759], [10.466, 6.1, 12.025], [7.541, 5.536, 7.438], [2.897, 3.779, 6.321], [4.851, 2.681, 12.508], [0.413, 10.182, 5.497], [8.28, 0.438, 8.697], [1.868, 7.618, 12.305], [4.138, 5.215, 8.159], [7.196, 8.347, 5.885], [3.21, 7.603, 8.336], [6.986, 9.708, 12.397], [9.085, 8.148, 11.793], [1.483, 2.419, 12.753], [2.077, 8.582, 8.976], [10.355, 4.713, 15.372], [1.435, 9.415, 7.737], [3.192, 10.084, 5.848], [8.231, 4.339, 5.196], [9.418, 0.108, 12.308], [5.116, 2.912, 7.622], [6.744, 0.899, 8.412], [8.546, 6.859, 9.434], [7.1, 5.345, 5.878], [7.702, 2.66, 6.923], [7.386, 6.855, 8.381], [2.889, 9.566, 10.076], [7.171, 6.848, 5.198], [2.148, 3.824, 10.055], [4.292, 6.573, 8.961], [4.888, 2.521, 10.904], [8.074, 2.297, 12.178], [4.452, 10.082, 9.686], [8.412, 9.567, 11.559], [5.842, 9.21, 13.442], [1.708, 10.411, 6.48], [7.702, 8.119, 7.415], [9.097, 1.572, 5.108], [10.245, 8.234, 17.806], [1.212, 5.945, 20.298], [4.488, 10.1, 8.078], [6.295, 1.896, 7.22], [1.017, 7.736, 9.858], [2.276, 3.302, 13.949], [5.653, 8.899, 5.903], [4.717, 10.113, 6.468], [10.487, 3.394, 6.41], [3.71, 3.41, 10.204], [5.354, 7.591, 11.204], [4.153, 6.664, 10.586], [4.693, 5.967, 23.892], [6.39, 5.977, 20.293], [2.347, 7.632, 19.825], [6.132, 9.47, 22.366], [10.198, 2.133, 18.477], [5.849, 4.074, 18.053], [7.199, 9.712, 16.438], [5.181, 9.371, 17.959], [1.595, 0.026, 16.241], [8.89, 0.579, 18.283], [6.613, 9.465, 19.908], [3.557, 9.018, 16.663], [2.252, 5.969, 23.841], [0.882, 2.469, 22.36], [9.944, 9.469, 23.892], [5.017, 0.72, 22.074], [10.451, 9.446, 16.759], [7.407, 0.934, 19.69], [8.643, 2.637, 19.765], [10.266, 7.719, 22.078], [5.787, 4.771, 16.221], [5.018, 7.718, 22.079], [8.369, 5.476, 18.761], [10.268, 4.22, 22.076], [0.512, 7.594, 14.018], [2.252, 2.469, 23.834], [3.031, 5.952, 18.541], [8.798, 4.217, 23.469], [6.135, 2.469, 22.37], [7.154, 4.17, 19.708], [9.944, 5.968, 23.892], [7.527, 7.537, 19.542], [4.129, 8.215, 19.145], [5.018, 4.218, 22.078], [2.293, 0.716, 21.878], [0.91, 2.392, 20.154], [0.883, 5.97, 22.366], [2.252, 9.472, 23.839], [3.545, 4.216, 23.466], [7.503, 2.472, 23.848], [7.546, 4.214, 21.885], [6.337, 1.108, 17.842], [2.057, 4.345, 19.243], [2.988, 7.073, 16.795], [7.545, 0.724, 21.885], [3.246, 1.242, 15.833], [7.544, 7.718, 21.884], [4.693, 9.468, 23.89], [3.546, 0.717, 23.464], [0.478, 1.723, 16.1], [6.132, 5.968, 22.368], [4.709, 8.291, 12.566], [3.547, 7.717, 23.467], [7.502, 9.472, 23.839], [6.262, 8.17, 14.561], [2.295, 4.22, 21.88], [1.558, 9.484, 20.256], [8.797, 7.718, 23.468], [9.946, 2.467, 23.889], [10.266, 0.718, 22.074], [9.324, 8.343, 19.14], [9.181, 7.864, 14.497], [4.693, 2.466, 23.892], [6.155, 2.407, 20.26], [5.276, 3.0, 15.445], [2.45, 0.865, 19.817], [7.503, 5.97, 23.841], [4.485, 6.13, 15.961], [1.481, 9.391, 14.361], [2.295, 7.718, 21.884], [0.882, 9.469, 22.364], [8.798, 0.718, 23.469], [1.277, 7.749, 18.08], [6.638, 6.76, 11.635], [7.945, 1.058, 16.494], [7.735, 7.831, 15.868], [8.613, 2.955, 17.062], [3.33, 2.785, 19.478], [1.356, 0.787, 18.176], [6.596, 7.687, 17.775], [1.337, 3.505, 15.777], [9.206, 4.992, 16.975], [4.073, 0.385, 18.741], [8.558, 6.277, 11.273], [2.474, 1.121, 12.809], [4.76, 10.416, 13.775], [1.657, 6.795, 15.382], [0.355, 4.066, 18.043], [2.854, 9.533, 12.7], [10.498, 2.205, 13.321], [4.412, 2.308, 17.679], [9.447, 7.077, 16.946], [7.535, 5.678, 15.882], [4.13, 1.897, 14.155], [2.776, 3.777, 17.08]]}, "structure_after_r2SCAN": {"cell_angstrom": [10.5, 10.5, 29.0], "elements": "Si O O O O O O O O O Si O Si O O Si Si Si O O O O Si O O O O O Si O O Si O O O Si Si O O O O O O O O Si O Si O O Si Si Si O Si Si Si Si O O Si O O Si O O O Si O O Si O O O Hf Hf Hf O O Hf Hf O O O O Hf O O O Hf O O Hf O O O Hf O O Hf Hf Hf O Hf O O O O Hf O Hf O O O Hf Hf O O O O Hf O Hf O Hf O O O O Hf O O O O O O O Hf O O O O Hf Hf O O Sn Sn O O O O Sn Sn O Sn O O O O Tm O Tm O O Sn O", "tags": "10111111100010110000100100100100111111000100100010111111100011001100011121121111111122221112121212122121122122222111212221212212122211211121122211111111111111111111111", "positions_angstrom": [[7.983, 2.871, 10.591], [1.604, 3.578, 8.517], [8.744, 1.849, 9.531], [1.397, 2.942, 11.156], [8.587, 4.359, 10.66], [8.267, 9.819, 9.869], [8.338, 1.079, 14.384], [6.372, 2.962, 10.267], [5.458, 8.953, 10.269], [5.848, 6.997, 8.88], [1.526, 3.075, 6.984], [8.261, 9.441, 5.253], [9.083, 1.41, 13.01], [1.726, 1.472, 6.919], [1.948, 5.359, 10.363], [1.235, 6.629, 11.049], [8.939, 3.014, 5.899], [4.393, 4.19, 6.926], [9.164, 0.213, 7.376], [5.529, 4.785, 5.868], [4.626, 0.955, 10.42], [5.599, 0.946, 6.082], [9.341, 0.075, 5.759], [10.502, 6.046, 11.973], [7.541, 5.536, 7.438], [2.897, 3.779, 6.321], [4.892, 2.659, 12.429], [0.413, 10.182, 5.497], [8.28, 0.438, 8.697], [1.916, 7.528, 12.225], [4.138, 5.215, 8.159], [7.196, 8.347, 5.885], [3.232, 7.615, 8.287], [7.038, 9.6, 12.345], [9.171, 8.115, 11.669], [1.509, 2.344, 12.648], [2.09, 8.567, 8.951], [10.384, 4.581, 15.118], [1.435, 9.415, 7.737], [3.192, 10.084, 5.848], [8.231, 4.339, 5.196], [9.457, 0.084, 12.151], [5.116, 2.912, 7.622], [6.744, 0.899, 8.412], [8.556, 6.832, 9.414], [7.1, 5.345, 5.878], [7.702, 2.66, 6.923], [7.386, 6.855, 8.381], [2.902, 9.534, 10.066], [7.171, 6.848, 5.198], [2.182, 3.798, 10.023], [4.291, 6.577, 8.93], [4.928, 2.514, 10.83], [8.081, 2.279, 12.104], [4.467, 10.06, 9.677], [8.443, 9.511, 11.482], [5.867, 9.106, 13.364], [1.708, 10.411, 6.48], [7.702, 8.119, 7.415], [9.097, 1.572, 5.108], [10.274, 8.068, 17.53], [1.205, 5.742, 19.993], [4.488, 10.1, 8.078], [6.295, 1.896, 7.22], [1.032, 7.691, 9.798], [2.322, 3.209, 13.823], [5.653, 8.899, 5.903], [4.717, 10.113, 6.468], [10.487, 3.394, 6.41], [3.742, 3.397, 10.148], [5.375, 7.537, 11.141], [4.148, 6.636, 10.547], [4.72, 5.749, 23.59], [6.412, 5.766, 19.996], [2.369, 7.409, 19.531], [6.158, 9.252, 22.064], [10.213, 1.94, 18.212], [5.878, 3.895, 17.8], [7.221, 9.541, 16.183], [5.235, 9.214, 17.605], [1.566, -0.106, 16.003], [8.912, 0.382, 18.019], [6.611, 9.249, 19.634], [3.7, 8.861, 16.271], [2.278, 5.751, 23.539], [0.908, 2.252, 22.058], [9.97, 9.251, 23.59], [5.044, 0.502, 21.772], [10.404, 9.266, 16.454], [7.431, 0.718, 19.43], [8.672, 2.421, 19.507], [10.292, 7.502, 21.776], [5.827, 4.583, 15.972], [5.045, 7.5, 21.777], [8.409, 5.29, 18.502], [10.294, 4.002, 21.774], [0.529, 7.438, 13.9], [2.278, 2.252, 23.532], [3.032, 5.727, 18.287], [8.824, 4.0, 23.167], [6.161, 2.251, 22.068], [7.192, 3.967, 19.425], [9.97, 5.751, 23.59], [7.554, 7.332, 19.276], [4.102, 7.95, 18.649], [5.044, 4.0, 21.776], [2.319, 0.499, 21.576], [0.932, 2.196, 19.865], [0.909, 5.752, 22.064], [2.278, 9.255, 23.537], [3.572, 3.999, 23.164], [7.529, 2.254, 23.546], [7.572, 3.997, 21.583], [6.341, 0.885, 17.587], [2.088, 4.122, 19.005], [3.108, 6.938, 16.594], [7.571, 0.507, 21.583], [3.228, 1.089, 15.64], [7.571, 7.501, 21.582], [4.719, 9.25, 23.588], [3.572, 0.5, 23.162], [0.473, 1.595, 15.901], [6.158, 5.75, 22.066], [4.724, 8.21, 12.495], [3.573, 7.5, 23.165], [7.528, 9.255, 23.537], [6.243, 7.989, 14.418], [2.322, 4.003, 21.578], [1.593, 9.262, 19.982], [8.823, 7.501, 23.166], [9.972, 2.25, 23.587], [10.292, 0.501, 21.772], [9.342, 8.158, 18.858], [9.135, 7.6, 14.232], [4.719, 2.249, 23.59], [6.18, 2.195, 19.953], [5.336, 2.777, 15.282], [2.469, 0.645, 19.534], [7.529, 5.752, 23.539], [4.504, 5.905, 15.693], [1.44, 9.284, 14.179], [2.321, 7.501, 21.582], [0.909, 9.251, 22.062], [8.824, 0.501, 23.166], [1.328, 7.65, 17.79], [6.651, 6.692, 11.576], [7.946, 0.888, 16.278], [7.76, 7.641, 15.652], [8.601, 2.79, 16.828], [3.36, 2.559, 19.262], [1.318, 0.532, 17.943], [6.645, 7.49, 17.493], [1.343, 3.393, 15.626], [9.221, 4.814, 16.71], [4.072, 0.157, 18.456], [8.583, 6.25, 11.256], [2.497, 1.042, 12.667], [4.82, 10.343, 13.656], [1.73, 6.656, 15.21], [0.378, 3.875, 17.753], [2.876, 9.44, 12.599], [10.522, 2.144, 13.208], [4.457, 2.124, 17.476], [9.509, 6.881, 16.682], [7.566, 5.478, 15.624], [4.139, 1.78, 14.003], [2.809, 3.556, 16.902]]}, "notes_on_the_results": {"known_limit": "Where our DFT code holds a lanthanide's 4f shell in the core, it uses pslibrary's PAW files with an added f projector. That projector was set by agreement with VASP, so a repeat in VASP isn't wholly independent. "}, "run_times": ["melt and quench of 2 cells with the learned potential PET-MAD, 64 runs (167 atoms): 2,134 to 5,450 s each on 4 vCPUs (AMD EPYC, Intel Xeon).", "r²SCAN relaxation in our DFT code, 127 runs (167 atoms): 148 to 1,973 s each on 16 vCPUs (AMD EPYC, Intel Xeon).", "HSE06 single point in our DFT code, 4 runs (167 atoms): 492 to 807 s each on 16 vCPUs (AMD EPYC)."]}